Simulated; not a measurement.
{"series": "recombinative desorption, as the reaction changes (crystal: GaAs; face: (110); cover of the other sites: none; site: two bonded surface atoms; site's atoms: Ga and P)", "what_changes": "the reaction", "about": "These values are gathered from the members' own records, and the series may have further members that aren't given here. A pair of members is compared in the methods that have both. The methods disagree on it if two put it in opposite orders, each by more than any stated margin, and it's otherwise too close to tell if one is within that margin. Signs are counted likewise. A percentage is null where the mean size is within the margin. Agreement between methods doesn't show that they're right.", "quantities": [{"quantity": "the barrier from the lowest earlier minimum on the surface to the saddle, in eV", "methods_and_checks": ["Plane-wave PAW DFT on slabs in the DFT code, with no zero-point terms. A learned potential proposed the structures, r²SCAN+rVV10 converged them, and any other method is a single point on those. This sort of step missed our check against measurements. Against 6 measured barriers to the desorption of H₂ from Si, Ge and diamond, and of HCl and HBr from Ge, with zero-point terms added and the lowest of our mechanisms for each, r²SCAN+rVV10 was off by 0.33 eV on average (15% of their mean size), and too high in 4. On the same structures the error was 0.34 eV (15%) in HSE06-D3(BJ), 0.43 eV (19%) in rev-vdW-DF2, 0.49 eV (21%) in RPBE. Of 8 differences over 0.3 eV between those cases, r²SCAN+rVV10 had the right sign in 8, and was off by 0.63 eV (39%) on average. Most of the references rest on desorption peaks with an assumed prefactor, and are uncertain by about 15%. The largest misses, on diamond, are each for one mechanism. RPBE has no dispersion term, so can put a state that dispersion binds, as it does a large adsorbed molecule, far too high. The methods' agreement is therefore also counted without it."], "members": [{"member": "CH₃* + H* → CH₄(g), at two bonded surface atoms (Ga–CH₃ and P–H)", "note": "Its own record lists a doubt.", "r²SCAN+rVV10": 1.85, "HSE06-D3(BJ)": 1.93, "rev-vdW-DF2": 1.78, "RPBE": 1.81, "ωB97M-V": 2.11}, {"member": "H* + H* → H₂(g), at two bonded surface atoms (Ga–H and P–H)", "note": "Its own record lists a doubt.", "r²SCAN+rVV10": 1.7, "HSE06-D3(BJ)": 1.77, "rev-vdW-DF2": 1.63, "RPBE": 1.62, "ωB97M-V": 1.96}], "agreement": {"margin": 0.03, "all methods but RPBE": {"on_each_member's_sign": {"agree": 2, "disagree": 0}, "on_each_pair's_order": {"agree": 1, "disagree": 0}}, "all methods": {"on_each_member's_sign": {"agree": 2, "disagree": 0}, "on_each_pair's_order": {"agree": 1, "disagree": 0}}, "HSE06-D3(BJ) against r²SCAN+rVV10": {"on_each_member's_sign": {"agree": 2, "disagree": 0}, "on_each_pair's_order": {"agree": 1, "disagree": 0}, "mean_difference": 0.075, "mean_absolute_difference_as_percent_of_the_mean_size": 4.2, "mean_absolute_difference_in_changes_between_members_as_percent_of_their_mean_size": 6.7}, "rev-vdW-DF2 against r²SCAN+rVV10": {"on_each_member's_sign": {"agree": 2, "disagree": 0}, "on_each_pair's_order": {"agree": 1, "disagree": 0}, "mean_difference": -0.07, "mean_absolute_difference_as_percent_of_the_mean_size": 3.9, "mean_absolute_difference_in_changes_between_members_as_percent_of_their_mean_size": 0.0}, "ωB97M-V against r²SCAN+rVV10": {"on_each_member's_sign": {"agree": 2, "disagree": 0}, "on_each_pair's_order": {"agree": 1, "disagree": 0}, "mean_difference": 0.26, "mean_absolute_difference_as_percent_of_the_mean_size": 14.6, "mean_absolute_difference_in_changes_between_members_as_percent_of_their_mean_size": 0.0}, "RPBE against r²SCAN+rVV10": {"on_each_member's_sign": {"agree": 2, "disagree": 0}, "on_each_pair's_order": {"agree": 1, "disagree": 0}, "mean_difference": -0.06, "mean_absolute_difference_as_percent_of_the_mean_size": 3.4, "mean_absolute_difference_in_changes_between_members_as_percent_of_their_mean_size": 26.7}}}, {"quantity": "the largest rise on the whole way from the reactants to the products, any desorption included, in eV", "methods_and_checks": ["Plane-wave PAW DFT on slabs in the DFT code, with no zero-point terms. A learned potential proposed the structures, r²SCAN+rVV10 converged them, and any other method is a single point on those. This sort of step missed our check against measurements. Against 6 measured barriers to the desorption of H₂ from Si, Ge and diamond, and of HCl and HBr from Ge, with zero-point terms added and the lowest of our mechanisms for each, r²SCAN+rVV10 was off by 0.33 eV on average (15% of their mean size), and too high in 4. On the same structures the error was 0.34 eV (15%) in HSE06-D3(BJ), 0.43 eV (19%) in rev-vdW-DF2, 0.49 eV (21%) in RPBE. Of 8 differences over 0.3 eV between those cases, r²SCAN+rVV10 had the right sign in 8, and was off by 0.63 eV (39%) on average. Most of the references rest on desorption peaks with an assumed prefactor, and are uncertain by about 15%. The largest misses, on diamond, are each for one mechanism. RPBE has no dispersion term, so can put a state that dispersion binds, as it does a large adsorbed molecule, far too high. The methods' agreement is therefore also counted without it."], "members": [{"member": "CH₃* + H* → CH₄(g), at two bonded surface atoms (Ga–CH₃ and P–H)", "note": "Its own record lists a doubt.", "r²SCAN+rVV10": 1.85, "HSE06-D3(BJ)": 1.93, "rev-vdW-DF2": 1.78, "RPBE": 1.81, "ωB97M-V": 2.11}, {"member": "H* + H* → H₂(g), at two bonded surface atoms (Ga–H and P–H)", "note": "Its own record lists a doubt.", "r²SCAN+rVV10": 1.7, "HSE06-D3(BJ)": 1.77, "rev-vdW-DF2": 1.63, "RPBE": 1.62, "ωB97M-V": 1.96}], "agreement": {"margin": 0.03, "all methods but RPBE": {"on_each_member's_sign": {"agree": 2, "disagree": 0}, "on_each_pair's_order": {"agree": 1, "disagree": 0}}, "all methods": {"on_each_member's_sign": {"agree": 2, "disagree": 0}, "on_each_pair's_order": {"agree": 1, "disagree": 0}}, "HSE06-D3(BJ) against r²SCAN+rVV10": {"on_each_member's_sign": {"agree": 2, "disagree": 0}, "on_each_pair's_order": {"agree": 1, "disagree": 0}, "mean_difference": 0.075, "mean_absolute_difference_as_percent_of_the_mean_size": 4.2, "mean_absolute_difference_in_changes_between_members_as_percent_of_their_mean_size": 6.7}, "rev-vdW-DF2 against r²SCAN+rVV10": {"on_each_member's_sign": {"agree": 2, "disagree": 0}, "on_each_pair's_order": {"agree": 1, "disagree": 0}, "mean_difference": -0.07, "mean_absolute_difference_as_percent_of_the_mean_size": 3.9, "mean_absolute_difference_in_changes_between_members_as_percent_of_their_mean_size": 0.0}, "ωB97M-V against r²SCAN+rVV10": {"on_each_member's_sign": {"agree": 2, "disagree": 0}, "on_each_pair's_order": {"agree": 1, "disagree": 0}, "mean_difference": 0.26, "mean_absolute_difference_as_percent_of_the_mean_size": 14.6, "mean_absolute_difference_in_changes_between_members_as_percent_of_their_mean_size": 0.0}, "RPBE against r²SCAN+rVV10": {"on_each_member's_sign": {"agree": 2, "disagree": 0}, "on_each_pair's_order": {"agree": 1, "disagree": 0}, "mean_difference": -0.06, "mean_absolute_difference_as_percent_of_the_mean_size": 3.4, "mean_absolute_difference_in_changes_between_members_as_percent_of_their_mean_size": 26.7}}}, {"quantity": "the reaction energy, in eV", "methods_and_checks": ["Plane-wave PAW DFT on slabs in the DFT code, with no zero-point terms. A learned potential proposed the structures, r²SCAN+rVV10 converged them, and any other method is a single point on those. This sort of step missed our check against measurements. Against 6 measured barriers to the desorption of H₂ from Si, Ge and diamond, and of HCl and HBr from Ge, with zero-point terms added and the lowest of our mechanisms for each, r²SCAN+rVV10 was off by 0.33 eV on average (15% of their mean size), and too high in 4. On the same structures the error was 0.34 eV (15%) in HSE06-D3(BJ), 0.43 eV (19%) in rev-vdW-DF2, 0.49 eV (21%) in RPBE. Of 8 differences over 0.3 eV between those cases, r²SCAN+rVV10 had the right sign in 8, and was off by 0.63 eV (39%) on average. Most of the references rest on desorption peaks with an assumed prefactor, and are uncertain by about 15%. The largest misses, on diamond, are each for one mechanism. RPBE has no dispersion term, so can put a state that dispersion binds, as it does a large adsorbed molecule, far too high. The methods' agreement is therefore also counted without it."], "members": [{"member": "CH₃* + H* → CH₄(g), at two bonded surface atoms (Ga–CH₃ and P–H)", "note": "Its own record lists a doubt.", "r²SCAN+rVV10": 0.19, "HSE06-D3(BJ)": 0.25, "rev-vdW-DF2": 0.06, "RPBE": -0.33, "ωB97M-V": 0.24}, {"member": "H* + H* → H₂(g), at two bonded surface atoms (Ga–H and P–H)", "note": "Its own record lists a doubt.", "r²SCAN+rVV10": 0.51, "HSE06-D3(BJ)": 0.55, "rev-vdW-DF2": 0.35, "RPBE": 0.18, "ωB97M-V": 0.56}], "agreement": {"margin": 0.03, "all methods but RPBE": {"on_each_member's_sign": {"agree": 2, "disagree": 0}, "on_each_pair's_order": {"agree": 1, "disagree": 0}}, "all methods": {"on_each_member's_sign": {"agree": 1, "disagree": 1}, "on_each_pair's_order": {"agree": 1, "disagree": 0}}, "HSE06-D3(BJ) against r²SCAN+rVV10": {"on_each_member's_sign": {"agree": 2, "disagree": 0}, "on_each_pair's_order": {"agree": 1, "disagree": 0}, "mean_difference": 0.05, "mean_absolute_difference_as_percent_of_the_mean_size": 14.3, "mean_absolute_difference_in_changes_between_members_as_percent_of_their_mean_size": 6.2}, "rev-vdW-DF2 against r²SCAN+rVV10": {"on_each_member's_sign": {"agree": 2, "disagree": 0}, "on_each_pair's_order": {"agree": 1, "disagree": 0}, "mean_difference": -0.145, "mean_absolute_difference_as_percent_of_the_mean_size": 41.4, "mean_absolute_difference_in_changes_between_members_as_percent_of_their_mean_size": 9.4}, "ωB97M-V against r²SCAN+rVV10": {"on_each_member's_sign": {"agree": 2, "disagree": 0}, "on_each_pair's_order": {"agree": 1, "disagree": 0}, "mean_difference": 0.05, "mean_absolute_difference_as_percent_of_the_mean_size": 14.3, "mean_absolute_difference_in_changes_between_members_as_percent_of_their_mean_size": 0.0}, "RPBE against r²SCAN+rVV10": {"on_each_member's_sign": {"agree": 1, "disagree": 1}, "on_each_pair's_order": {"agree": 1, "disagree": 0}, "mean_difference": -0.425, "mean_absolute_difference_as_percent_of_the_mean_size": 121.4, "mean_absolute_difference_in_changes_between_members_as_percent_of_their_mean_size": 59.4}}}]}